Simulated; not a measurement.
{"formula": "Na3LiH4", "space_group": "Cmmm", "property": "band gap", "method": {"name": "HSE06, without phonons or spin–orbit coupling, but for the values that name the coupling", "program": "dft", "known_error": "In our tests on crystals other than halides to which it gave 4 to 6 eV, HSE06 missed 14 measured band gaps by 0.4 eV on average, nearly always too narrow, and 28 edges of absorption by as much, either way."}, "notes": ["Coordinates of k are in the reciprocal axes of the conventional cell."], "structure": {"cell": {"a": 6.557, "b": 9.249, "c": 3.278}, "sites": [["Na", "2a", 0, 0, 0], ["Na", "4f", 0.25, 0.25, 0.5], ["Li", "2b", 0.5, 0, 0], ["H", "4h", 0.2661, 0, 0.5], ["H", "4i", 0, 0.26, 0]], "relaxed_in": "r²SCAN", "starting_structure": "a calculated one from the Alexandria database"}, "values": {"band_gap_eV": 4.72, "gap_type": "indirect", "valence_top_at": "zone-boundary point k = (0, 0, 0.5)", "conduction_bottom_at": "Γ", "least_direct_gap_eV": 4.97, "least_direct_gap_at": "Γ", "band_gap_with_spin_orbit_eV": 4.72}, "ground_state": {"method": "r²SCAN", "program": "dft", "energy_above_hull_meV_per_atom": 34, "band_gap_eV": 4.29, "magnetic_order": "none"}, "notes_on_the_results": {"notes": ["Spin–orbit coupling doesn't change the gap in r²SCAN on this structure, and so is taken not to change HSE06's."]}, "run_times": {"this_property": ["HSE06 single point with band energies (8 atoms, 54 k-points, bands at 4 k-points): 8 s on 16 vCPUs (Intel Xeon).", "r²SCAN+SOC single point with band energies (8 atoms, 96 k-points, with a search for the band edges over many further k-points): 3 s on 16 vCPUs (AMD EPYC).", "Together these used 2.9 vCPU-minutes.", "Of these, the runs added for a study of the band edges with spin–orbit coupling (methods run: r²SCAN+SOC) used 48 vCPU-seconds.", "A calculation may also rest on runs that weren't added for it."]}}